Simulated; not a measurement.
{"formula": "InNbO4", "space_group": "P2/c", "property": "the elastic constants, and the bulk, shear and Young's moduli, in HSE06", "method": {"name": "small strains in HSE06, starting from the crystal as relaxed in HSE06", "program": "dft", "run_in": "HSE06", "as_run": ["The DFT code strained the relaxed crystal in HSE06. Its stresses are corrected for a coarse k-mesh by runs of r²SCAN."], "in_general": "The crystal is relaxed in HSE06, with D3 dispersion if its ground state is in HSE06+D3 or has layers, chains or molecules, and strained slightly along each independent direction, in its magnetic order. Each cell's atoms are relaxed on a coarse k-mesh, and r²SCAN's change of stress on a fine one corrects for that, except in magnetic, correlated or nearly gapless insulators. The moduli are Hill's means at 0 K. The DFT code relaxes the crystal and each strained cell's atoms, and gives the stresses. Our own scripts combine them and fit the constants."}, "notes": ["The DFT code strained the relaxed crystal in HSE06. Its stresses are corrected for a coarse k-mesh by runs of r²SCAN."], "structure": {"cell": {"a": 4.844, "b": 5.791, "c": 5.14, "beta": 91.1}, "sites": [["In", "2e", 0, 0.1807, 0.25], ["Nb", "2f", 0.5, 0.6768, 0.25], ["O", "4g", 0.2404, 0.1213, 0.5996], ["O", "4g", 0.2866, 0.3964, 0.0619]], "relaxed_in": "HSE06", "starting_structure": "a measured one from the Crystallography Open Database"}, "values": {"bulk_modulus_in_HSE06_in_GPa": 186, "shear_modulus_in_HSE06_in_GPa": 70, "Young's_modulus_in_HSE06_in_GPa": 186}, "notes_on_the_results": {"notes": ["Elastic constants in GPa (atoms relaxed under strains of about 1%, x along a and y in the plane of a and b): C₁₁ = 276, C₁₂ = 151, C₁₃ = 157, C₂₂ = 254, C₂₃ = 118, C₃₃ = 305, C₄₄ = 73.1, C₅₅ = 95.3, C₆₆ = 57.0, C₁₅ = 1.8, C₂₅ = −7.5, C₃₅ = 18.8, C₄₆ = −14.1.", "A polycrystal, by Hill's mean: bulk modulus 186 GPa, shear modulus 69.7 GPa, Young's modulus 186 GPa, Poisson's ratio 0.33.", "Held at HSE06's lattice and not its own, and with its atoms relaxed, r²SCAN gives a bulk modulus of 186 GPa and a shear modulus of 68.8 GPa."]}, "run_times": {"this_calculation": ["r²SCAN relaxation in a fixed cell for the elastic constants, 4 runs (12 atoms, 150 k-points): from 20 s (5 steps) to 86 s (6 steps) on 4 vCPUs (Intel Xeon), summing to 3.2 min.", "r²SCAN relaxation in a fixed cell for the elastic constants, 5 runs (12 atoms, 150 k-points): from 8 s (6 steps) to 18 s (5 steps) on 16 vCPUs (AMD EPYC), summing to 59 s.", "HSE06 relaxation in a fixed cell for the elastic constants, 7 runs (12 atoms, 24 k-points): from 10 s to 41 s (both of those: 5 steps) on 16 vCPUs, summing to 1.7 min.", "HSE06 relaxation in a fixed cell for the elastic constants (12 atoms, 24 k-points, 4 steps): 4 s on one H100 GPU.", "r²SCAN single point for the elastic constants, 13 runs (12 atoms): from 3 s (24 k-points) to 32 s (150 k-points) on 4 vCPUs, summing to 1.9 min.", "r²SCAN single point for the elastic constants, 2 runs (12 atoms, 150 k-points): 5 s each on 16 vCPUs.", "r²SCAN single point for the elastic constants (12 atoms, 150 k-points): 3 s on one H100 GPU.", "Together these used 66 vCPU-minutes and 6 s of an H100."]}}